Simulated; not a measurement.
{"formula": "Ba2IrBiN", "space_group": "P4/mmm", "property": "electric field gradients and quadrupole couplings", "method": {"name": "r²SCAN+rVV10", "program": "dft", "known_error": "These runs use's own PAW data, which differ from the ground state's."}, "notes": ["Spin–orbit coupling is left out, which can move the gradients at and beside Ir and Bi. In our tests it moved some heavy elements' by next to nothing, and Bi's in Bi₂Se₃ by over half."], "caution": "Some of these results are doubtful; see the notes after them.", "structure": {"cell": {"a": 6.117, "c": 3.716}, "sites": [["Ba", "2e", 0, 0.5, 0.5], ["Ir", "1a", 0, 0, 0], ["Bi", "1c", 0.5, 0.5, 0], ["N", "1b", 0, 0, 0.5]], "relaxed_in": "r²SCAN+rVV10", "starting_structure": "a calculated one from the Alexandria database"}, "values": {"sites": {"Ba": {"Vzz_1e21_V_per_m2": 12.3, "asymmetry": 0.33, "isotope": "137Ba", "quadrupole_coupling_size_MHz": 70.1, "highest_NQR_line_MHz": 35.7}, "Ir": {"Vzz_1e21_V_per_m2": -62.9, "asymmetry": 0.0, "isotope": "191Ir", "quadrupole_coupling_size_MHz": 1241, "highest_NQR_line_MHz": 621}, "Bi": {"Vzz_1e21_V_per_m2": 93.0, "asymmetry": 0.0, "Vzz_axis": "along c (towards a neighbouring Bi)", "isotope": "209Bi", "quadrupole_coupling_size_MHz": 949, "highest_NQR_line_MHz": 158}, "N": {"Vzz_1e21_V_per_m2": -6.29, "asymmetry": 0.0, "isotope": "14N", "quadrupole_coupling_size_MHz": 3.11, "highest_NQR_line_MHz": 2.33}}}, "ground_state": {"method": "r²SCAN+rVV10", "program": "dft", "energy_above_hull_meV_per_atom": 60, "magnetic_order": "none"}, "notes_on_the_results": {"notes": ["The gradients are for atoms at rest. Vzz is the tensor's principal value of largest size. A coupling is the size of eQVzz/h, for the isotope's tabulated quadrupole moment Q (Stone, IAEA, INDC(NDS)-0833, 2021, and for Bi arXiv:2503.19488).", "By Löwdin's projections in the DFT code, Bi's p orbital along the axis of Vzz holds 0.96 electrons, and the two across it 1.33 each on average. These counts move charge from anions to cations, so they compare only between sites with like neighbours, and to about 0.03 electron. In our tests such counts followed large changes of a gradient, but not always those of about 10%.", "The gradient at Ir is less sure than the known error says.", "At Ba, Ir and N, a coarser mesh of k-points may change the gradient by up to a quarter, or by 0.04 × 10²¹ V/m² where it is small."]}, "run_times": {"this_property": ["r²SCAN+rVV10 single point with electric field gradients (5 atoms, 2,816 k-points): 46 s on 4 vCPUs (Intel Xeon).", "r²SCAN+rVV10 single point with electric field gradients on a coarser k-mesh as a check (5 atoms, 1,408 k-points): 36 s on 4 vCPUs (Intel Xeon).", "r²SCAN+rVV10 single point (5 atoms, 576 k-points): 16 s on 4 vCPUs (AMD EPYC).", "Together these used 6.5 vCPU-minutes."]}}